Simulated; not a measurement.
{"formula": "Y3Pd2CuAl3", "space_group": "P-62m", "property": "plasma frequency and Fermi velocity", "method": {"name": "r²SCAN", "program": "The DFT code and BoltzTraP2 26.3.1", "known_error": "In our tests on 28 metals, its plasma frequencies missed the measured ones by 13% in the median and were mostly too high, most of all in the magnets Fe and FeSn, at 1.7 and 2.6 times the measured."}, "notes": ["BoltzTraP2 interpolated the bands from 680 irreducible k-points. The sums over the Fermi surface are at 300 K, without spin–orbit coupling. The plasma frequency is Drude's, unscreened. All electrons are taken to have one mean free path λ, which isn't calculated. Correlations that make electrons heavier are left out."], "structure": {"cell": {"a": 7.095, "c": 4.024}, "sites": [["Y", "3f", 0.4121, 0, 0], ["Pd", "2d", "1/3", "2/3", 0.5], ["Cu", "1a", 0, 0, 0], ["Al", "3g", 0.77, 0, 0.5]], "relaxed_in": "r²SCAN", "starting_structure": "a calculated one from the Open Quantum Materials Database"}, "values": {"plasma_frequency_eV": 3.94, "rms_fermi_velocity_1e5_m_per_s": 4.92, "resistivity_times_mean_free_path_1e-16_ohm_m2": 16.7, "lowest_plasma_frequency_eV": 3.51, "highest_plasma_frequency_eV": 4.7, "resistivity_times_mean_free_path_along_best_axis_1e-16_ohm_m2": 11.4, "resistivity_times_mean_free_path_along_worst_axis_1e-16_ohm_m2": 21.7}, "ground_state": {"method": "r²SCAN", "program": "dft", "energy_above_hull_meV_per_atom": 0, "magnetic_order": "none"}, "notes_on_the_results": {"notes": ["The plasma frequency is 3.51 eV in the ab plane and 4.70 along c, with a root mean square of 3.94. On their own k-mesh, these sums have 0.48 states per eV and atom at the Fermi level.", "The resistivity times λ is 21.7 × 10⁻¹⁶ Ω m² in the ab plane and 11.4 along c, with a harmonic mean of 16.7."]}, "run_times": {"this_property": ["r²SCAN single point with band energies (9 atoms, 360 k-points, bands at 56 k-points): 21 s on 4 vCPUs (AMD EPYC).", "r²SCAN single point with band energies, 6 runs (9 atoms, 360 k-points): from 11 s (bands at 126 k-points) to 19 s (bands at 680 k-points) on 16 vCPUs (AMD EPYC), summing to 95 s.", "BoltzTraP2, band interpolation and Boltzmann transport, 4 runs (9 atoms, 6 bands): from 5 s (56 irreducible k-points) to 10 s (680 irreducible k-points) on 4 vCPUs (AMD EPYC), summing to 28 s.", "Together these used 29 vCPU-minutes."]}}